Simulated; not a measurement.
{"film": "amorphous In–Ga–Zn oxide (In:Ga:Zn = 3:2:1)", "defect": "one N in place of an O", "series": "N atoms in place of O in amorphous In–Ga–Zn oxide (In:Ga:Zn = 3:2:1), from site to site", "method": "Plane-wave PAW DFT in our DFT code, at the one k-point (¼, ¼, ¼) and at the film's own fixed lattice. r²SCAN found the structures, with the middle of a smooth cutoff at 330 eV in the searches and then at 540 eV. HSE06, DD-PBE0 and HISS are single points at those structures, at 510 eV. DD-PBE0 has 1/ε∞ = 0.267 of exact exchange, by the film's calculated ε∞, and HISS is a double range-separated hybrid. An even number of electrons was relaxed without spin, and then tested for a lower magnetic state in r²SCAN, but not in the hybrids. \"HSE06, relaxed\" is no single point, but has each structure converged again in HSE06. At each charge DFT relaxed starting structures about the site. Where a first round of those gave a form of the wanted sort, with an even number of electrons, a learned potential proposed more. The lowest form of that sort was taken, which needn't be the lowest in the cell. Where hops were searched, it then settled, step by step, into any lower minimum that it reaches with its charge kept, either over less than 0.2 eV or, if that minimum is no hop away, by a way no higher than its lowest hop. The film wasn't annealed about it. At −1 it's the ion N³⁻ at the chosen O's site, or within 2.5 Å of it. At 0 that N has one hole, and at +1 it's bonded to a neighbouring O, wherever the two then lie. A lone N with two holes, or one that is bonded to several O, wasn't searched. A single hole counts as trapped if two atoms have at least 0.45 of its spin in r²SCAN, by Hirshfeld's moments. r²SCAN tends to spread a hole, and to distort the film too little about it. It may find none where a hybrid would, and the hybrids' single points may bind one too weakly. That, or a missed form, would make the correlation energy U too low. A formation energy has the Fermi level at the same method's conduction edge, counts N from ½N₂ and O from ½O₂ at rest, and has Kumagai and Oba's correction for a charge's images. A level (q/q′) is the Fermi level at which those charges' lowest forms tie. Unless they say otherwise, levels are counted from the same method's conduction edge in the perfect cell, with its atoms at rest, so a positive one is in the band. The valence edge is that cell's highest filled level, and a level under it means that the holes would rather be in the band. Two charges' forms may lie at different places, and what is calculated from both then includes the energy of that move. The edges are from a 2×2×2 mesh through Γ. Electrons that spread over more than a quarter of the atoms are the band's, and give no value. Atoms' charges and spins, lengths and harmonic wavenumbers are r²SCAN's, the last with all but the defect's own atoms held. A free energy adds the ideal gases, those atoms' modes and an O₂'s spin states, less the chosen O's three modes for each O of the film that those atoms include or replace, and no other change in the film's vibrations or edges. To see whether the glass itself had relaxed, each of r²SCAN's forms was undone and relaxed, which can miss a gain. A form one hop away wasn't, and may include one. It's the end of a hop that was recorded, and others may end lower. In, Ga and Zn count as bonded to O, F or N within 2.65, 2.35 and 2.5 Å, and to Cl within 0.35 more. Two anions are bonded within 2.1 Å, or 2.3 with Cl. A metal's count of O leaves out an added O₂. Its bond to O is broken or made if it passes that length by 0.15 Å on both sides. Coordinates are in Å from the middle of the defect's anions, or from the O that has most of a lone hole, as are a form's distances to the chosen site and to other forms. The film's change leaves out any atom that is added or taken out, with its bonds.", "film's_making": "The film is modelled by 8 cubic, periodic and stoichiometric cells of 174 atoms, with no surface and no hydrogen of their own. A learned potential cooled each from a melt, at 10 K/ps from 1,900 to 700 K, at no pressure. r²SCAN relaxed the cells to zero pressure, though a cube keeps a shear stress of about 1 GPa, and aged them: it put a vacancy (neutral, and +2) or a proton at each O, or a hydride beside each metal atom, relaxed, undid that and relaxed again, and kept any form that was over 0.04 eV lower with no O–O or metal–metal bond. A wider search can still find lower ones. A sputtered or ALD film isn't made so, and its structure may differ.", "known_errors": "At 30 sites of ten such defects in three compositions, r²SCAN's search was repeated with up to twice the starts and other random shakes. Of their 55 forms, 51 kept their energy within 0.05 eV. The other four differed by 0.3 to 0.5 eV (20 to 35% of r²SCAN's mean gap), two each way, so a search can miss a lower form. In cells four times as large, relaxed again in r²SCAN at the lower cutoff and with no new search, 55 formation energies moved by 0.13 eV, and 39 levels by 0.12 (root mean squares; both about 9% of that gap). Those of charged added O, of two holes and of two trapped electrons moved by up to 0.5. At the same structures, 16 r²SCAN levels differed in VASP by 0.04 eV, and 47 formation energies by 0.08 (root mean squares; 3 and 6% of that gap). From each method's conduction edge, 27 two-electron levels of added O, and of N, F or Cl in an O's place, lay on average 0.60 eV higher in r²SCAN than in the RPA with G₀W₀'s edge, and 0.42 higher in HSE06 (20 and 14% of G₀W₀'s gap). DD-PBE0's and HISS's differed from the RPA's by 2 and 4% of it (root mean squares).", "lab_check": "No energy or level of this defect in an amorphous film was compared with a measurement, so those and their trends with composition are unchecked. In crystals, the enthalpies of making Zn₃N₂, GaN and InN from their metals' oxides and N₂, with O₂ given off, were compared with measured ones, at 298 K and with r²SCAN's harmonic modes. HSE06's were 8% too low (0.39 eV for each N; a root mean square), which misses our bar of 0.2 eV, DD-PBE0's 8%, r²SCAN's 6% and HISS's 3%. HSE06's changes between metals were off by 22% of the measured changes, within our bar of 50%. In crystalline ZnO, the (0/−1) level's depth under the conduction edge was compared with a measured optical threshold. HSE06's was 45% too shallow (0.95 eV), which misses our bar of 0.3 eV, r²SCAN's 72%, DD-PBE0's 30% and HISS's 27%, though a threshold can overstate a level's depth. There HSE06 puts most of the neutral form's hole on N, as is observed. The level's change between oxides is unchecked. HSE06's gap of amorphous InGaZnO₄ is 21% under measured ones, and DD-PBE0's and HISS's are 8 to 9% over.", "cell": {"atoms": "In36 Ga24 Zn12 O102", "side_Å": 13.03, "film's_density_g/cm³": 6.15}, "site": "cell 4, site 122 (In3Ga), an O that was chosen at random, apart from its cell's others", "that_O_in_the_perfect_film": {"its_metals_(and_how_many_O_each_has)": "Ga at 1.97 Å (5 O), In at 2.12 Å (6 O), In at 2.19 Å (6 O), In at 2.22 Å (6 O)", "Bader_charge_e": -1.29, "electron's_potential_energy_over_the_mean_at_O_eV": 0.03, "atoms_within_3.5_Å_of_it_xyz": "O 0.00 0.00 0.00; Ga 1.67 -1.05 0.00; In -0.28 1.18 -1.74; In -1.41 -1.60 -0.51; In -1.38 1.03 1.39; O 0.80 -2.01 -1.40; O -1.99 -0.06 -2.03; O 1.67 -1.62 1.77; O -1.91 2.21 -0.38; O 2.92 0.24 -0.37; O -2.95 -0.32 0.36; O 1.12 2.70 -1.12; O -0.88 -2.82 1.06; O -0.62 0.08 3.09; O -0.21 2.58 2.02; O 2.21 1.15 2.39"}, "cell's_gap_eV": {"r²SCAN": 1.33, "HSE06": 2.38, "DD-PBE0": 3.24, "HISS": 3.36, "HSE06, relaxed": 2.49}, "calculated_static_permittivity_in_the_correction": 14.0, "charges": [{"charge": "+1", "starting_structures": "42, of which 1 shared their charge with a band, or had no bond to hold it", "it_is": "N bonded to an O", "bonds": ["O–N at 1.522 Å"], "its_anions": [{"atom": "O", "its_metals_(and_how_many_O_each_has)": "In at 2.15 Å (5 O), In at 2.16 Å (6 O), Ga at 2.28 Å (4 O)", "Bader_charge_e": -0.9}, {"atom": "N", "its_metals_(and_how_many_O_each_has)": "Ga at 1.89 Å (4 O), Ga at 1.95 Å (3 O), In at 2.38 Å (5 O)", "Bader_charge_e": -0.92}], "from_the_chosen_site_Å": 1.81, "film's_change": {"furthest_move": "O by 1.53 Å", "move_over_0.5_Å": "1 O and 1 Ga", "bonds_broken": "1 Ga–O", "bonds_made": "1 In–O"}, "atoms_within_3.5_Å_xyz": "O -0.47 0.50 0.32; N 0.47 -0.50 -0.32; Ga 1.61 -0.01 1.10; Ga 0.16 -2.41 -0.57; In -2.36 -0.44 0.77; In -0.89 2.34 -0.72; In 0.65 -0.28 -2.68; O 0.89 1.90 -2.15; O -1.40 -1.56 2.19; O 1.12 -0.29 2.86; O 2.53 1.55 0.85; O -2.77 1.24 -0.82; O -2.64 -1.58 -0.94; O -0.01 -2.46 -2.39; O 2.56 -0.91 -2.13", "its_own_atoms'_wavenumbers_cm⁻¹": [825, 638, 509, 430, 356, 225], "formation_energy_eV": {"r²SCAN": 5.76, "HSE06": 5.8, "DD-PBE0": 6.19, "HISS": 6.39, "HSE06, relaxed": 5.82}, "of_which_the_images'_correction_in_r²SCAN_eV": 0.09, "to_add_for_a_free_energy_eV": {"against": "1 bar of N₂ and 0.2 bar of O₂"}}, {"charge": "0", "starting_structures": "8, of which 1 shared their charge with a band, or had no bond to hold it", "its_anions": [{"atom": "N", "its_metals_(and_how_many_O_each_has)": "Ga at 1.89 Å (3 O), Ga at 1.92 Å (4 O), In at 2.34 Å (5 O)", "Bader_charge_e": -1.21, "spin": 0.71}], "atoms_with_at_least_0.1_of_the_hole's_spin": [{"atom": "N", "its_metals_(and_how_many_O_each_has)": "Ga at 1.89 Å (3 O), Ga at 1.92 Å (4 O), In at 2.34 Å (5 O)", "Bader_charge_e": -1.21, "spin": 0.71, "is_the_defect's_own_atom": true}], "from_the_chosen_site_Å": 2.65, "film's_change": {"furthest_move": "O by 2.54 Å", "move_over_0.5_Å": "1 O", "bonds_broken": "1 Ga–O", "bonds_made": "2 In–O"}, "atoms_within_3.5_Å_xyz": "N 0.00 0.00 0.00; Ga -0.15 -1.87 -0.23; Ga 0.75 0.91 1.52; In 0.18 0.35 -2.31; O -0.99 1.90 1.50; In -2.47 0.36 1.03; O 2.10 -0.23 -1.73; O -0.37 -1.89 -2.06; O 2.72 -0.24 1.50; O 0.46 2.56 -1.74; O 1.55 -2.76 -0.20; O -1.77 -0.88 2.50; O -3.05 -0.89 -0.56; O 1.99 2.23 1.20; O -0.95 -3.03 1.02; In -1.23 3.10 -0.25; O 0.74 0.33 3.29; In 3.21 -1.26 -0.31", "formation_energy_eV": {"r²SCAN": 4.63, "HSE06": 4.72, "DD-PBE0": 4.73, "HISS": 4.82, "HSE06, relaxed": 4.71}}, {"charge": "−1", "starting_structures": "21", "it_is": "a nitride ion", "its_anions": [{"atom": "N", "its_metals_(and_how_many_O_each_has)": "Ga at 1.89 Å (3 O), In at 2.08 Å (5 O), In at 2.13 Å (5 O), In at 2.13 Å (5 O)", "Bader_charge_e": -1.55}], "from_the_chosen_site_Å": 0.09, "film's_change": {"furthest_move": "Ga by 0.17 Å"}, "atoms_within_3.5_Å_xyz": "N 0.00 0.00 0.00; Ga 1.63 -0.94 0.02; In -0.22 1.17 -1.71; In -1.37 -1.56 -0.48; In -1.25 1.03 1.39; O 0.99 -2.02 -1.45; O -2.04 0.00 -2.07; O -1.90 2.25 -0.35; O 1.82 -1.67 1.76; O -3.00 -0.36 0.31; O 3.03 0.22 -0.37; O -0.78 -2.85 1.05; O -0.52 0.10 3.15; O 1.23 2.74 -1.11; O -0.15 2.62 2.07", "its_own_atoms'_wavenumbers_cm⁻¹": [735, 577, 527], "highest_filled_Kohn–Sham_level,_where_it's_over_the_valence_edge_and_lies_at_the_defect,_from_the_conduction_edge_eV": {"r²SCAN": -0.69, "HSE06": -1.57, "DD-PBE0": -2.4, "HISS": -2.37, "HSE06, relaxed": -1.67}, "formation_energy_eV": {"r²SCAN": 4.42, "HSE06": 4.13, "DD-PBE0": 3.78, "HISS": 3.9, "HSE06, relaxed": 4.08}, "of_which_the_images'_correction_in_r²SCAN_eV": 0.11, "to_add_for_a_free_energy_eV": {"against": "1 bar of N₂ and 0.2 bar of O₂", "100 °C": -0.04}}], "between_the_charges'_forms_in_r²SCAN_Å": {"+1 and 0": 0.9, "+1 and −1": 1.8, "0 and −1": 2.7}, "levels_from_the_conduction_edge_eV": {"(+1/−1)": {"r²SCAN": -0.67, "HSE06": -0.84, "DD-PBE0": -1.21, "HISS": -1.25, "HSE06, relaxed": -0.87}, "(+1/0)": {"r²SCAN": -1.12, "HSE06": -1.08, "DD-PBE0": -1.46, "HISS": -1.57, "HSE06, relaxed": -1.11}, "(0/−1)": {"r²SCAN": -0.22, "HSE06": -0.59, "DD-PBE0": -0.95, "HISS": -0.92, "HSE06, relaxed": -0.63}}, "those_levels_over_the_valence_edge_eV": {"(+1/−1)": {"r²SCAN": 0.66, "HSE06": 1.54, "DD-PBE0": 2.03, "HISS": 2.11, "HSE06, relaxed": 1.62}, "(+1/0)": {"r²SCAN": 0.21, "HSE06": 1.3, "DD-PBE0": 1.78, "HISS": 1.78, "HSE06, relaxed": 1.38}, "(0/−1)": {"r²SCAN": 1.11, "HSE06": 1.79, "DD-PBE0": 2.29, "HISS": 2.44, "HSE06, relaxed": 1.86}}, "correlation_energy_U,_the_second_electron's_level_less_the_first's_eV": {"r²SCAN": 0.9, "HSE06": 0.49, "DD-PBE0": 0.51, "HISS": 0.66, "HSE06, relaxed": 0.48}, "stablest_of_these_charges_at_the_conduction_edge,_before_any_hop": {"r²SCAN": "−1", "HSE06": "−1", "DD-PBE0": "−1", "HISS": "−1", "HSE06, relaxed": "−1"}, "those_methods_agree_on_it": true, "formation_energy_of_this_site's_bare_vacancy,_before_any_settling_elsewhere,_by_charge_eV": {"+2": {"r²SCAN": 3.36, "HSE06": 3.53, "DD-PBE0": 4.31, "HISS": 4.7, "HSE06, relaxed": 3.64}, "0": {"r²SCAN": 3.84, "HSE06": 3.69, "DD-PBE0": 3.77, "HISS": 4.31, "HSE06, relaxed": 3.69}}, "energy_of_filling_it_from_½N₂,_with_electrons_at_the_conduction_edge_eV": {"from charge 0 to −1": {"r²SCAN": 0.57, "HSE06": 0.44, "DD-PBE0": 0.01, "HISS": -0.41, "HSE06, relaxed": 0.4}, "from charge +2 to −1": {"r²SCAN": 1.06, "HSE06": 0.6, "DD-PBE0": -0.53, "HISS": -0.8, "HSE06, relaxed": 0.45}}, "note_on_the_runs": "A run of rough relaxations has up to four, with the time of all and the steps of the longest.", "run_times": ["rough r²SCAN relaxations of a search, in our DFT code, 29 runs (174 atoms): 88 to 1,686 s each on 4 vCPUs (AMD EPYC, Intel Xeon).", "relaxations with a learned potential, and not DFT, 2 runs (174 atoms): 7 to 8 s each on one shared H100.", "r²SCAN relaxation and single point, in our DFT code, 3 runs (174 atoms): 169 to 238 s each on 8 vCPUs (AMD EPYC).", "single points in HSE06, DD-PBE0, HISS, with the search for lower states, in our DFT code, 3 runs (174 atoms): 55 to 95 s each on one H100.", "HSE06 relaxation and single point, in our DFT code, 3 runs (174 atoms): 24 to 51 s each on one H100.", "r²SCAN force constants by finite differences, in our DFT code, 3 runs (174 atoms): 409 to 608 s each on 8 vCPUs (AMD EPYC, Intel Xeon).", "the molecule N₂ in each method, with its modes, in our DFT code (2 atoms): 489 s on 8 vCPUs (Intel Xeon).", "the molecule O₂ in each method, in our DFT code (2 atoms): 291 s on 8 vCPUs (AMD EPYC).", "rough r²SCAN relaxations of a search, in our DFT code (174 atoms): 7 s on one H200.", "r²SCAN relaxation and single point, in our DFT code (174 atoms): 12 s on one H200.", "single points in HSE06, DD-PBE0, HISS, with the search for lower states, in our DFT code (174 atoms): 38 s on one H200.", "HSE06 relaxation and single point, in our DFT code (174 atoms): 21 s on one H200.", "single points in r²SCAN, HSE06, DD-PBE0, HISS, with the search for lower states, in our DFT code (174 atoms): 120 s on one H200.", "single points in HSE06, with the search for lower states, in our DFT code (174 atoms): 36 s on one H200."]}